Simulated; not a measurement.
{"formula": "MgSc2S4", "space_group": "Fd-3m", "property": "point defect", "of": {"defect": "Al on Mg's site"}, "method": {"name": "r²SCAN supercell at one k-point, searched from several starting structures in PBEsol, corrected for its size, and set against HSE06's band edges", "program": "VASP 6.6.1, with our DFT code for the band edges and the permittivity, and pydefect 0.10.1 for the correction", "known_error": "Twenty donors' levels were 0.15 eV from measured ones on average, but the seven deeper than 0.1 eV were 0.4 off and the worst 1.4; formation energies were 0.5 eV off for Schottky and Frenkel pairs, nearly all in halides, and a like calculation of neutral oxygen vacancies was 0.8 eV off."}, "notes": ["Charges from +1 to −1 were calculated, in a supercell of 56 atoms whose images lie 10.7 Å apart. There, at one mean-value k-point, away from Γ, VASP relaxed seven defect structures with PBEsol, and then, with r²SCAN, the best at each charge that the defect held. A relaxation stops, often at its first step in the second functional, once it is predicted to gain under 4 meV more in the first or 8 meV in the second, and that gain is counted. One that runs out of steps may have up to 50 meV left. The size correction (after Kumagai and Oba) uses a static permittivity of 13.9.", "The remaining notes are on the crystal's structure and ground state.", "The gap in r²SCAN is typically 20 to 30% too narrow, by our tests."], "caution": "Some of these results are doubtful; see the notes after them.", "values": {"host_band_gap_eV": 2.63, "stable_charges": [1, 0], "transition_levels": [{"charges": "+1/0", "above_valence_band_eV": 2.59, "below_conduction_band_eV": 0.04, "kind": "shallow donor"}], "formation_energy_with_fermi_level_at_valence_band_top_eV": {"+1": -2.1, "0": 0.49}, "formation_energy_with_fermi_level_in_mid_gap_eV": -0.78, "growth_for_these_energies": {"favours_the_defect": "most", "chemical_potentials_from_elements_at_0_K_eV": {"Al": -0.3, "Mg": -1.53}, "in_equilibrium_with": ["solid Sc₃S₄ (structure by analogy)", "solid MgAl₂S₄ from the Materials Project"]}}, "structure": {"origin_choice": 2, "cell": {"a": 10.663}, "sites": [["Mg", "8a", 0.125, 0.125, 0.125], ["Sc", "16d", 0.5, 0.5, 0.5], ["S", "32e", 0.2577, 0.2577, 0.2577]], "relaxed_in": "r²SCAN", "starting_structure": "a measured one from the Crystallography Open Database"}, "ground_state": {"method": "r²SCAN", "program": "our DFT code", "energy_above_hull_meV_per_atom": 0, "magnetic_order": "none"}, "notes_on_the_results": {"notes": ["Aligned by the mean electrostatic potential, HSE06's valence-band top lies 0.35 eV below r²SCAN's, and its conduction-band bottom 0.27 eV above r²SCAN's, whose gap is 2.01 eV with the supercell's settings. Unless it is said below, a deep level stays put while those edges move, so its depth changes by that edge's shift.", "The level (+1/0) is shallow: no deeper state of its electron was found by a search that began in PBEsol, and a hydrogen-like model with a calculated band mass of 0.6 free-electron masses binds it by roughly 0.043 eV.", "At a charge of +1, it has 4 S at 2.30 Å, where Mg had 4 S at 2.45 Å.", "At a charge of −1 the extra electrons spread widely from each of the search's usual starting structures that settled in PBEsol, whose conduction band lies too low. So three distorted starting structures were relaxed again at a k-point where that band lies 0.46 eV higher. None gave a settled structure with those electrons localised in the gap. A DX centre isn't ruled out.", "With the Fermi level at the valence-band top, the formation energy is 3.52 eV at a charge of −1. By these runs that charge is never stable, and in a larger cell the defect may not keep it.", "With the Fermi level less than 2.10 eV above the valence-band top its energy is below zero, so it would form until it had pushed the Fermi level back.", "Only the nearest neighbours are listed, so longer bonds may be left out. HSE06 often makes so wide a gap too narrow, by a few tenths of an eV or, in the widest, by over 2 eV, so levels may lie further from one edge or both than is given, and one just inside the true gap may be missed. The edges' error also passes into the formation energies of charged states, and of those with a shallow or localised carrier."]}, "run_times": {"this_property": ["Our DFT code, r²SCAN single point (14 atoms, 3×3×3 k-mesh): 5 s on 4 vCPUs (AMD EPYC).", "Our DFT code, HSE06 single point (14 atoms, 3×3×3 k-mesh): 14 s on 16 vCPUs (AMD EPYC).", "Our DFT code, r²SCAN single point with band energies (14 atoms, 4×4×4 k-mesh, bands at 4 k-points): 10 s on 4 vCPUs (AMD EPYC).", "Our DFT code, r²SCAN DFPT Γ-point phonons, permittivity and Born charges with their ground state (14 atoms, 4×4×4 k-mesh, further k-points of its own for the field's response): 40 s on 16 vCPUs (AMD EPYC).", "pydefect, finite-size charge corrections, 7 runs: 2 to 3 s each on 4 vCPUs (AMD EPYC), summing to 16 s.", "Its runs, timed or not, include those on the perfect crystal, and any on an element, but not those behind its hull of competing phases."]}}